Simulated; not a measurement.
{"formula": "Sc4InN3", "space_group": "P6_3/mmc", "property": "surface energy and work function", "of": {"face": "(1 0 -1 0)", "termination": "In (out of Sc2InN2), with 2 Sc (out of Sc4N2) at 0.93 Å, 2 N (out of Sc2InN2) at 1.86 Å, Sc2In (out of Sc2InN2) at 2.79 Å, Sc2N2 (out of Sc4N2) at 3.72 Å, Sc2N2 (out of Sc2InN2) at 4.65 Å and Sc2InN2 at 5.58 Å beneath it as cut"}, "method": {"name": "r²SCAN on a slab", "program": "dft", "known_error": "In our r²SCAN tests, work functions were 0.2 eV too low on average and up to 0.7 (37 faces of 16 crystals), and five elements' mean surface energies within 21% of measurement; compounds' are untested."}, "notes": ["The surface stress is rough: in our test on one face of a metal, it went from 0.8 to 1.9 N/m with the mesh and the thickness.", "The cut isn't flat, but goes round some atoms.", "The cut breaks 34.4 Sc–Sc (3.12 to 3.22 Å), 14.8 Sc–N (2.17 to 2.33 Å), 4.9 In–In (3.22 Å) and 4.9 Sc–In (3.15 Å) bonds per nm², for the two new faces together.", "The slab is bare and stoichiometric. A learned potential (PET-OMat) chose its cut and starting positions, from which r²SCAN relaxed it, with its middle held. A reconstruction may have been missed, and no other thickness was tried."], "values": {"surface_energy_J_per_m2": 1.47, "work_function_eV": 3.05, "tensile_surface_stress_averaged_over_directions_N_per_m": 2.8, "outer_atoms_move_out_from_slab_middle_A": {"In": 0.05}}, "structure": {"cell": {"a": 3.224, "c": 25.209}, "sites": [["Sc", "4e", 0, 0, 0.1492], ["Sc", "4f", "1/3", "2/3", 0.0497], ["In", "2c", "1/3", "2/3", 0.25], ["N", "2a", 0, 0, 0], ["N", "4f", "1/3", "2/3", 0.605]], "relaxed_in": "r²SCAN", "starting_structure": "a calculated one from the Open Quantum Materials Database", "slab": {"atoms": 64, "thickness_A": 11.2, "surface_cell": {"a": 3.22, "b": 25.21, "gamma": 90.0}}}, "ground_state": {"method": "r²SCAN", "program": "dft", "energy_above_hull_meV_per_atom": 0, "magnetic_order": "none"}, "run_times": {"this_property": ["The learned potential PET-OMat, first guess at the structure, which DFT may not use (16 atoms): 10 s on 4 vCPUs (AMD EPYC).", "The learned potential PET-OMat, screening and relaxations of candidate slabs, 4 runs: from 47 s (at most 112 atoms, 1 face) to 2.1 min (at most 112 atoms, 12 faces) on 16 vCPUs (AMD EPYC), summing to 5.5 min.", "r²SCAN relaxation in a fixed cell, 3 runs (cell with vacuum): from 18 s (16 atoms, 144 k-points, 5 steps) to 4.0 min (64 atoms, 24 k-points, 5 steps) on 16 vCPUs (AMD EPYC), summing to 6.2 min.", "r²SCAN single point, 4 runs (16 atoms): from 27 s (867 k-points) to 5.6 min (1,224 k-points) on 4 vCPUs, summing to 11 min.", "r²SCAN single point, 2 runs (64 atoms, 51 k-points, cell with vacuum): 96 s to 4.1 min each on 16 vCPUs (AMD EPYC).", "Together these used 5.4 vCPU-hours.", "These runs were for 3 cuts of its faces together."]}}